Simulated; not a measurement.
{"formula": "Hf2TiPtN", "space_group": "P4/mmm", "property": "altermagnetism and spin splitting", "method": {"name": "r²SCAN", "program": "dft", "known_error": "Its classing of a given order agreed with a second analysis for all 137 antiferromagnets in our tests, so it is as sure as the calculated order and structure."}, "notes": ["The values leave out spin–orbit coupling."], "caution": "The crystal's structure or ground state is in some doubt; see the notes after the results.", "structure": {"cell": {"a": 4.359, "c": 4.096}, "sites": [["Hf", "2e", 0, 0.5, 0.5], ["Ti", "1a", 0, 0, 0], ["Pt", "1c", 0.5, 0.5, 0], ["N", "1b", 0, 0, 0.5]], "relaxed_in": "r²SCAN", "starting_structure": "a calculated one from the Alexandria database"}, "values": {"is_altermagnet": false, "largest_spin_moment_within_a_sphere_μB": 0.19}, "ground_state": {"method": "r²SCAN", "program": "dft", "energy_above_hull_meV_per_atom": 98, "magnetic_order": "antiferromagnetic", "kind_of_order_is_decided_in_this_method": false}, "notes_on_the_results": {"notes": ["In the calculated order, spins are opposed in all of the Ti–Ti pairs at 4.10 Å and in all at 4.36 Å. The real crystal's pattern can be another.", "It isn't an altermagnet, since a translation takes one spin's atoms to the other's, which makes the two spins' bands the same at every k-point. None of the orders that were searched is one.", "The remaining notes are on the crystal's structure and ground state.", "The magnetic order is undecided, since the lowest states are too close to rank with confidence. Only some starts reach its moments, and DFT often gives such a metal moments that the real one lacks, so this one's may not be real.", "Spin–orbit coupling takes the ground state's density of states at the Fermi level from 0.42 to 0.52 per eV per atom."]}}